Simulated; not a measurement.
{"reaction": "Si(OMe)3(OiPr) → SiH(OMe)3 + Me2CO", "what": "β-Hydride elimination from OiPr in isopropoxytrimethoxysilane, in the gas", "ligands": {"OMe": "methoxo", "OiPr": "isopropoxo"}, "about": "Each species is calculated as one uncharged molecule in vacuum, in its lowest form found, whatever its form in a real solid, liquid or vapour. Molecules are chosen to fill series, and some have never been made.", "series": ["β-Hydride elimination from OiPr in M(OMe)3(OiPr), in the gas", "β-Hydride elimination from X in Si(OMe)3X, in the gas", "β-Hydride elimination from OiPr in Si(OiPr)Z3, in the gas"], "method": {"program": "The DFT code, in Gaussian basis sets, with all electrons and scalar relativity (X2C).", "structures": "Shapes, conformers and spins were searched with the learned potential OrbMol-v2. The lowest few of each spin were then relaxed in PBE0-D3(BJ), which also gave the harmonic vibrations. That used x2c-TZVPPall on C and H, and the energies' basis on other atoms.", "energies": "Single points on those structures, each with a search for lower electronic states, in x2c-TZVPPall (quadruple zeta from K on) with added diffuse functions, and with no counterpoise correction. Open shells are unrestricted, and so is a singlet where that lowers it. Each species has the spin that is lowest in ωB97M-V, which is the main method. ωB97M(2) is a double hybrid.", "CCSD(T)": "On restricted Hartree–Fock orbitals, in x2c-TZVPPall, plus MP2's change on going to x2c-QZVPPall with added diffuse functions. Hf to Hg instead have cc-pwCVTZ-PP and cc-pwCVQZ-PP, with core potentials. The valence is correlated, with any shells just under it, and the rest is frozen. It isn't extrapolated to a complete basis.", "thermal_terms": "An ideal gas at 1 bar, of rigid rotors with PBE0-D3(BJ)'s unscaled harmonic vibrations. The entropy of modes under about 100 cm⁻¹ is damped by Grimme's formula. Only one conformer counts, so entropies and free energies of floppy molecules are rough. All the methods share these terms, and the spin–orbit shift.", "charges_and_bond_orders": "Intrinsic charges and spin populations come from the DFT code's own form of intrinsic atomic orbitals, and bond orders are Wiberg–Mayer indices in similar orbitals.", "spin_orbit_coupling": "Only degenerate radicals' first-order lowering is counted, from their PBE0 orbitals, or for a free atom from the DFT code's built-in PBE atom."}, "check_against_measurements": "This kind of step is unchecked, as the check had no such case. On 16 measured enthalpies of reductive elimination (of H2, CH4, SiH4 or a halogen, mostly from groups 13 and 14), ωB97M-V is off by a mean of 11 kJ/mol (3.7%), and passes the marks that were set beforehand.", "check_of_the_search": "Of 139 random reactions that were searched again, with 2.5 times the effort and other random starts, 0 of 263 species and 2 of 32 saddles came out over 4 kJ/mol lower. The largest fall in a barrier was 41 kJ/mol (13%). The reaction enthalpies moved by a mean of 0.1 kJ/mol (0.04%). That leaves out 1 whose repeat hadn't ended.", "products_less_reactants": {"enthalpy_at_298_K_kJ_per_mol": {"ωB97M-V": 172.7, "PBE0-D3(BJ)": 171.3, "r²SCAN-D4": 170.8, "ωB97M(2)": 170.3, "CCSD(T)": 175.7}, "agreement": "The 5 values agree on its sign. They span 5 kJ/mol, or 3% of ωB97M-V's.", "its_parts_kJ_per_mol": {"ωB97M-V electronic energy": 189.8, "spin–orbit shift": 0.0, "PBE0-D3(BJ) zero-point energy": -19.7, "heating to 298 K": 2.6}, "PBE0-D3(BJ)_entropy_at_298_K_J_per_mol_K": 193, "ωB97M-V_Gibbs_energy_at_1_bar_kJ_per_mol": {"298 K": 115, "500 K": 75, "700 K": 35}, "D3(BJ)_dispersion's_part_of_PBE0's_value_kJ_per_mol": 14.4}, "barrier": {"path": "One step, in the reactant's spin, in which a hydrogen moves from the ligand's β carbon to the centre, through a four-membered ring. No other mechanism was searched, and one may be faster.", "search": "It's the lowest found in 40 tries with the learned potential OrbMol-v2, refined in PBE0-D3(BJ). Only the potential's own saddle, which lies close by, was followed downhill to both sides.", "check_against_measurements": "This reaction counts as unchecked, as the check had too few cases like it. A check on 9 measured activation energies (of β-hydride elimination from alkyls of B, Al and Ga, and of the decay of SiH4, Si2H6 and GeH4) missed its marks, as only 5 gave a saddle in PBE0. With ωB97M-V added for such saddles, 9 of the same cases give one, and ωB97M-V is off by a mean of 10 kJ/mol (6.3%), and most on Si2H6, whose saddle lies under its products. Its changes between like molecules are 83% off, and too few are clear for a verdict.", "from_the_separate_reactants_to_the_saddle_without_tunnelling": {"enthalpy_at_298_K_kJ_per_mol": {"ωB97M-V": 288.9, "PBE0-D3(BJ)": 280.4, "r²SCAN-D4": 270.3, "ωB97M(2)": 292.4, "CCSD(T)": 298.8}, "agreement": "The 5 values agree on its sign. They span 29 kJ/mol, or 10% of ωB97M-V's.", "its_parts_kJ_per_mol": {"ωB97M-V electronic energy": 304.9, "spin–orbit shift": 0.0, "PBE0-D3(BJ) zero-point energy": -14.1, "heating to 298 K": -1.9}, "PBE0-D3(BJ)_entropy_at_298_K_J_per_mol_K": -18, "ωB97M-V_Gibbs_energy_at_1_bar_kJ_per_mol": {"298 K": 294, "500 K": 295, "700 K": 296}, "D3(BJ)_dispersion's_part_of_PBE0's_value_kJ_per_mol": -3.3}, "saddle_in_PBE0-D3(BJ)": {"imaginary_wavenumber_cm⁻¹": 497, "breaking": [{"bond": "C–H", "length_Å": 1.633, "order": 0.25}, {"bond": "Si–O", "length_Å": 2.024, "order": 0.29}], "forming": [{"bond": "Si–H", "length_Å": 1.579, "order": 0.49}], "moving_hydrogen's_intrinsic_charge_e": -0.17, "centre's_intrinsic_charge_e": 1.65, "atoms_Å": "Si 0.000 0.000 0.000; C 1.840 -0.408 1.920; O 1.328 0.383 0.867; H 1.122 -0.502 2.737; H 2.098 -1.412 1.577; H 2.742 0.085 2.287; C -1.703 -2.007 0.533; O -0.555 -1.291 0.895; H -2.568 -1.344 0.393; H -1.549 -2.565 -0.395; H -1.943 -2.709 1.333; C 0.724 -0.265 -2.634; O 0.072 -0.705 -1.468; H 0.126 0.476 -3.167; H 0.870 -1.136 -3.275; H 1.695 0.182 -2.412; C -2.023 2.360 -1.269; C -0.825 2.179 -0.381; C -0.788 2.994 0.880; O 0.272 1.793 -0.899; H -2.061 1.575 -2.020; H -1.886 3.319 -1.781; H -2.955 2.399 -0.707; H -1.335 0.787 0.303; H -0.578 4.025 0.574; H -1.739 2.980 1.412; H 0.024 2.657 1.520"}}, "rates": {"method": "Transition-state theory for this one path, with no tunnelling or recrossing. It's capped where the step or its reverse would outrun the collisions of hard spheres 5 Å across. It's the forward rate alone, in the high-pressure limit, so a small molecule at a reactor's pressure can be far slower, and a surface far faster. The rates aren't checked against measurements, and an error of 10 kJ/mol changes one 8-fold at 300 °C. The methods share their entropies, whose error can be tenfold too, and isn't in the spread.", "200 °C": {"log10_of_the_rate_per_s": {"ωB97M-V": -19.6, "PBE0-D3(BJ)": -18.7, "r²SCAN-D4": -17.5, "ωB97M(2)": -20.0, "CCSD(T)": -20.7}, "spread_across_methods_in_powers_of_ten": 3.1, "in_ωB97M-V": {"set_by": "the saddle", "ΔH_kJ_per_mol": 289, "log10_of_the_prefactor_of_exp(−ΔH/RT)_per_s": 12.3}}, "300 °C": {"log10_of_the_rate_per_s": {"ωB97M-V": -13.9, "PBE0-D3(BJ)": -13.1, "r²SCAN-D4": -12.2, "ωB97M(2)": -14.2, "CCSD(T)": -14.8}, "spread_across_methods_in_powers_of_ten": 2.6, "in_ωB97M-V": {"set_by": "the saddle", "ΔH_kJ_per_mol": 289, "log10_of_the_prefactor_of_exp(−ΔH/RT)_per_s": 12.5}}, "400 °C": {"log10_of_the_rate_per_s": {"ωB97M-V": -9.8, "PBE0-D3(BJ)": -9.1, "r²SCAN-D4": -8.3, "ωB97M(2)": -10.1, "CCSD(T)": -10.6}, "spread_across_methods_in_powers_of_ten": 2.2, "in_ωB97M-V": {"set_by": "the saddle", "ΔH_kJ_per_mol": 289, "log10_of_the_prefactor_of_exp(−ΔH/RT)_per_s": 12.6}}}, "species": [{"species": "Si(OMe)3(OiPr)", "name": "isopropoxytrimethoxysilane", "formula": "C6H16O4Si", "spin": "singlet", "starts_relaxed": {"by the learned potential": 40, "by DFT, until clearly higher": 3}, "in_PBE0-D3(BJ)": {"bonds_to_the_centre": [{"ligand": "OMe", "count": 3, "distances_Å": {"Si–O": 1.625}, "bond_order": 0.76, "relaxed_force_constant_N_per_m": 494, "ligand's_intrinsic_charge_e": -0.46}, {"ligand": "OiPr", "count": 1, "distances_Å": {"Si–O": 1.622}, "bond_order": 0.78, "relaxed_force_constant_N_per_m": 501, "ligand's_intrinsic_charge_e": -0.45}], "angles_degrees": {"O–Si–O": [107, 114, 115]}, "centre's_charge_e": {"intrinsic": 1.82, "Bader": 3.27}, "dipole_moment_D": 0.26, "highest_filled_level_eV": -8.03, "orbital_gap_eV": 7.88, "zero_point_energy_kJ_per_mol": 599.5, "entropy_at_298_K_J_per_mol_K": 532, "strongest_harmonic_infrared_bands_[cm⁻¹,km/mol]": [[866, 138], [1081, 234], [1153, 818], [1219, 277], [3028, 200]], "atoms_Å": "Si 0.000 0.000 0.000; C 2.266 0.782 1.199; O 1.162 1.074 0.371; H 1.940 0.443 2.186; H 2.901 0.010 0.756; H 2.854 1.693 1.314; C -1.364 -1.775 1.474; O -0.458 -0.697 1.396; H -2.365 -1.472 1.154; H -1.035 -2.614 0.855; H -1.415 -2.101 2.513; C 0.788 -1.018 -2.350; O 0.488 -1.199 -0.984; H 1.666 -0.379 -2.481; H -0.054 -0.570 -2.883; H 1.002 -1.996 -2.783; C -2.800 1.870 0.637; C -1.710 2.069 -0.396; C -2.218 2.750 -1.647; O -1.170 0.808 -0.780; H -2.407 1.375 1.526; H -3.602 1.255 0.223; H -3.223 2.831 0.938; H -0.907 2.674 0.040; H -3.006 2.151 -2.108; H -2.624 3.735 -1.410; H -1.411 2.873 -2.370"}}, {"species": "SiH(OMe)3", "name": "trimethoxysilane", "formula": "C3H10O3Si", "spin": "singlet", "starts_relaxed": {"by the learned potential": 32, "by DFT, until clearly higher": 3}, "in_PBE0-D3(BJ)": {"bonds_to_the_centre": [{"ligand": "H", "count": 1, "distances_Å": {"Si–H": 1.477}, "bond_order": 0.85, "relaxed_force_constant_N_per_m": 290, "ligand's_intrinsic_charge_e": -0.2}, {"ligand": "OMe", "count": 2, "distances_Å": {"Si–O": 1.624}, "bond_order": 0.8, "relaxed_force_constant_N_per_m": 497, "ligand's_intrinsic_charge_e": -0.45}, {"ligand": "OMe", "count": 1, "distances_Å": {"Si–O": 1.636}, "bond_order": 0.75, "relaxed_force_constant_N_per_m": 469, "ligand's_intrinsic_charge_e": -0.47}], "angles_degrees": {"H–Si–O": [106, 110, 114], "O–Si–O": [106, 108, 113]}, "centre's_charge_e": {"intrinsic": 1.57, "Bader": 3.15}, "dipole_moment_D": 1.27, "highest_filled_level_eV": -8.22, "orbital_gap_eV": 8.08, "zero_point_energy_kJ_per_mol": 360.3, "entropy_at_298_K_J_per_mol_K": 430, "strongest_harmonic_infrared_bands_[cm⁻¹,km/mol]": [[875, 225], [897, 215], [1148, 541], [1218, 302], [3023, 134]], "atoms_Å": "Si 0.000 0.000 0.000; H 0.276 -0.875 -1.157; C 1.457 1.952 1.131; O 1.268 1.010 0.096; H 0.607 2.637 1.208; H 2.352 2.531 0.902; H 1.593 1.454 2.094; C -1.751 1.474 -1.395; O -1.428 0.768 -0.219; H -1.520 0.891 -2.294; H -1.207 2.421 -1.449; H -2.820 1.685 -1.387; C -1.235 -1.589 1.790; O -0.129 -0.802 1.408; H -1.082 -1.913 2.819; H -1.325 -2.478 1.158; H -2.165 -1.020 1.731"}}, {"species": "Me2CO", "name": "acetone", "formula": "C3H6O", "smiles": "CC(C)=O", "spin": "singlet"}], "run_times": ["search over shapes, conformers and spins, with the learned potential OrbMol-v2, 3 runs (10 to 27 atoms): 17 to 164 s each on 4 vCPUs (AMD EPYC, Intel Xeon).", "PBE0-D3(BJ) relaxations and vibrations, in the DFT code (27 atoms): 185 s on 16 vCPUs (AMD EPYC).", "single points in four functionals, with PBE0's charges and bond orders, in the DFT code, 2 runs (27 atoms): 101 to 135 s each on 16 vCPUs (AMD EPYC).", "PBE0-D3(BJ) relaxations and vibrations, in the DFT code (17 atoms): 52 s on 8 vCPUs (AMD EPYC).", "single points in four functionals, with PBE0's charges and bond orders, in the DFT code (17 atoms): 43 s on 8 vCPUs (AMD EPYC).", "PBE0-D3(BJ) relaxations and vibrations, in the DFT code (10 atoms): 15 s on 4 vCPUs (AMD EPYC).", "single points in four functionals, with PBE0's charges and bond orders, in the DFT code (10 atoms): 29 s on 4 vCPUs (AMD EPYC).", "CCSD(T) in a triple-zeta basis, and MP2 in a quadruple-zeta one, in the DFT code, 2 runs (27 atoms): 34 to 35 s each on one H200.", "CCSD(T) in a triple-zeta basis, and MP2 in a quadruple-zeta one, in the DFT code (17 atoms): 108 s on 16 vCPUs (AMD EPYC).", "CCSD(T) in a triple-zeta basis, and MP2 in a quadruple-zeta one, in the DFT code (10 atoms): 11 s on 8 vCPUs (AMD EPYC).", "search for the saddle point, with the learned potential OrbMol-v2 (27 atoms): 773 s on 4 vCPUs (AMD EPYC).", "PBE0-D3(BJ) saddle search and vibrations, in the DFT code (27 atoms): 136 s on 16 vCPUs (AMD EPYC)."]}